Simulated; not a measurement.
{"formula": "C18H16N2O6", "space_group": "P-1", "property": "relaxed structure and formation energy", "method": {"name": "r²SCAN+rVV10", "program": "dft", "known_error": "On molecular and organic crystals with hydrogen in our tests, none with a Hubbard U, it put 14 formation energies 0.1 eV per atom below their measured enthalpies, and made volumes 5% too small, on average. Its competing phases and elements may have used any of our builds. Put on one zero, their energies agreed within 0.13 meV per atom in nine of ten, but about one magnetic run in fifty ended in another state."}, "notes": ["The hull is built from a list of measured and predicted phases of these elements, in the same method. Most of those were relaxed by a learned potential and then loosely by DFT, which in a few left the potential's cell as it was.", "The formation energy leaves out zero-point energy, which matters with so much hydrogen.", "The cohesive energy is relative to free atoms, and not to free molecules.", "An organic compound can lie far above the hull and still keep, since its bonds change only over high barriers.", "The groups are judged by their atoms' distances, and leave out bonds to metals.", "A label such as C1 counts that element's sites, in the structure's order.", "The formation energy is relative to graphite, H₂ molecules, O₂ molecules and N₂ molecules.", "Our list of phases has no other structure of this formula, so none was compared.", "In a crystal of molecules, the gap in r²SCAN+rVV10 was typically 35 to 45% narrower than by G₀W₀ in our tests."], "structure": {"cell": {"a": 5.89, "b": 6.719, "c": 10.312, "alpha": 102.06, "beta": 97.59, "gamma": 100.3}, "sites": [["C", "2i", -0.0002, 0.168, 0.096], ["C", "2i", 0.1938, 0.9964, 0.9467], ["C", "2i", 0.2222, 0.2427, 0.6964], ["C", "2i", 0.2365, 0.0417, 0.6375], ["C", "2i", 0.3586, 0.8874, 0.2558], ["C", "2i", 0.373, 0.6886, 0.1925], ["C", "2i", 0.4167, 0.3791, 0.7832], ["C", "2i", 0.4469, 0.9746, 0.6596], ["C", "2i", 0.4693, 0.7644, 0.5947], ["H", "2i", 0.0016, 0.6981, 0.8249], ["H", "2i", 0.0624, 0.2982, 0.6759], ["H", "2i", 0.0841, 0.9337, 0.5743], ["H", "2i", 0.1956, 0.9392, 0.2406], ["H", "2i", 0.2233, 0.5847, 0.1238], ["H", "2i", 0.3082, 0.5067, 0.4716], ["H", "2i", 0.3505, 0.9932, 0.9025], ["H", "2i", 0.4502, 0.341, 0.1108], ["O", "2i", 0.2765, 0.645, 0.5182], ["O", "2i", 0.343, 0.2935, 0.3889], ["O", "2i", 0.3933, 0.5703, 0.8413], ["N", "2i", 0.1933, 0.164, 0.0423]], "relaxed_in": "r²SCAN+rVV10", "before_relaxation": {"source": "a measured one from the Crystallography Open Database", "space_group": "P-1", "cell": {"a": 5.942, "b": 6.818, "c": 10.638, "alpha": 102.96, "beta": 97.38, "gamma": 100.06}, "sites": [["C", "2i", 0.0007, 0.1662, 0.0945], ["C", "2i", 0.1901, 0.9959, 0.9464], ["C", "2i", 0.2238, 0.2414, 0.6962], ["C", "2i", 0.2391, 0.0422, 0.637], ["C", "2i", 0.3627, 0.8897, 0.256], ["C", "2i", 0.3778, 0.6924, 0.1928], ["C", "2i", 0.4144, 0.3744, 0.7824], ["C", "2i", 0.4469, 0.975, 0.6594], ["C", "2i", 0.4697, 0.7658, 0.5936], ["H", "2i", 0.0047, 0.7178, 0.8379], ["H", "2i", 0.0839, 0.2872, 0.6782], ["H", "2i", 0.1074, 0.9504, 0.5807], ["H", "2i", 0.2204, 0.9334, 0.2413], ["H", "2i", 0.2484, 0.6031, 0.1332], ["H", "2i", 0.2964, 0.5246, 0.4825], ["H", "2i", 0.3231, 0.9881, 0.906], ["H", "2i", 0.4697, 0.356, 0.1152], ["O", "2i", 0.2807, 0.6493, 0.5172], ["O", "2i", 0.3446, 0.2916, 0.3895], ["O", "2i", 0.39, 0.5663, 0.8404], ["N", "2i", 0.1927, 0.1634, 0.0411]]}}, "values": {"formation_energy_eV_per_atom": -0.313, "energy_above_hull_meV_per_atom": 201, "cohesive_energy_eV_per_atom": 5.14, "band_gap_eV": 2.4, "gap_is_direct": true, "least_direct_gap_eV": 2.4, "density_g_per_cm3": 1.53, "volume_Å3_per_atom": 9.2, "magnetic_order": "none", "covalent_groups_of_non_metals_per_formula_unit": {"C4H4N2": 1, "C7H6O3": 2}, "dimensions_of_bonding": 0, "is_polar": false, "nearest_neighbours_Å": {"H–O": 1.0, "C–H": 1.08, "C–O": 1.24, "C–N": 1.33, "C–C": 1.38}, "neighbours": {"C1 and C2": "1 H at 1.08 Å, 1 N at 1.33 Å and 1 C at 1.39 Å (N–C–C 121°)", "C3, C4, C5 and C6": "1 H at 1.08 Å and 2 C at 1.38 to 1.40 Å (C–C–C 120 to 121°)", "C7": "1 O at 1.34 Å and 2 C at 1.40 Å", "C8": "3 C (2 at 1.40 and 1 at 1.47 Å)", "C9": "2 O at 1.24 and 1.31 Å (123° apart) and 1 C at 1.47 Å", "H1, H2, H3, H4, H5 and H7": "1 C at 1.08 Å", "H6": "1 O at 1.01 Å, facing 1 O at 1.57 Å (O–H···O 175°)", "H8": "1 O at 1.00 Å, facing 1 N at 1.71 Å (O–H···N 172°)", "O1 and O3": "1 H at 1.00 to 1.01 Å and 1 C at 1.31 to 1.34 Å", "O2": "1 C at 1.24 Å", "N": "2 C at 1.33 Å (118° apart)"}, "lowest_mixture_of_other_formulas": [{"formula": "C", "share_of_atoms": 0.417}, {"formula": "H2O", "space_group": "R-3", "share_of_atoms": 0.214, "formation_energy_eV_per_atom": -1.067, "structure_is_from": "the Materials Project"}, {"formula": "(NH4)2CO3·H2O", "space_group": "Pnma", "share_of_atoms": 0.202, "formation_energy_eV_per_atom": -0.855, "structure_is_from": "OQMD"}, {"formula": "NH3·H2O", "space_group": "Pbca", "share_of_atoms": 0.167, "formation_energy_eV_per_atom": -0.675}], "energy_above_that_mixture_meV_per_atom": 201}, "measured": ["Measured at 100 K: a = 5.942 Å, b = 6.818 Å, c = 10.638 Å, α = 102.96°, β = 97.38° and γ = 100.06° (Shattock et al., Crystal Growth & Design, 2008; COD 4503818). The relaxed volume is 5.1% smaller. In the measured cell, the relaxed fractional coordinates put every atom but H within 0.04 Å of its measured place, and every H within 0.18 Å. A measured place of H is often rough, above all where it was found with X-rays, which hardly see H and put it too near the atom that it is bonded to.", "Measured: volume 9.69 Å³/atom (100 K, diffraction)."], "notes_on_the_results": {"notes": ["DFT reaches this structure both by itself and after a learned potential has taken the relaxation's first steps. No distortion of lower symmetry was looked for, except any that an order of spins or orbitals brings, so the crystal may be unstable against one.", "Its volume ends 5% smaller than in the measured structure from which it began. The calculation leaves out thermal and zero-point expansion.", "The strongest bonds, judged by their lengths, form separate C₇H₆O₃ and C₄H₄N₂ groups, and the shortest contact between those is H–O at 1.57 Å. That joins two of one kind of part, and not parts of different kinds. Between atoms other than H it is O–O at 2.58 Å.", "No moments survive from a start with parallel spins.", "The band gap is direct, at the zone-boundary point k = (0, 0, 0.5). The conduction bands are as low at Γ, to within 0.01 eV. Here k is in the reciprocal axes of the conventional cell."]}, "run_times": {"relaxation_and_ground_state": ["The learned potential PET-MAD, first guess at the structure, which DFT may not use (42 atoms): 18 s on 4 vCPUs (Intel Xeon).", "r²SCAN+rVV10 single point, 2 runs (42 atoms, 24 k-points, spin-polarised): 9 to 13 s each on 16 vCPUs (AMD EPYC).", "r²SCAN+rVV10 relaxation, 4 runs (42 atoms): from 8 s (24 k-points, 2 steps) to 20 s (120 k-points, 2 steps) on 16 vCPUs (AMD EPYC), summing to 61 s.", "r²SCAN+rVV10 single point with band energies, 2 runs (42 atoms, 24 k-points): 10 s (bands at 38 k-points) and 19 s (bands at 114 k-points) on 16 vCPUs (AMD EPYC).", "Together these used 31 vCPU-minutes."]}}